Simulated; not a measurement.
{"formula": "Pd3Pt4Al", "space_group": "I4/mmm", "property": "magnetic moments under pressure", "method": {"name": "r²SCAN, from cells of slightly less and more volume with the shape and atoms relaxed, at 0 K", "program": "dft", "known_error": "In our tests of r²SCAN on three strongly magnetic metals, the net moment's fall with pressure was within 12% of the measured one in two of them, but three times too small in YFe₂, and in 29 crystals whose d ln m/d ln V was 1 or more, another meta-GGA found no magnetic order in half, and typically differed by a factor of two in the rest."}, "notes": ["The values leave out spin–orbit coupling."], "caution": "The crystal's structure or ground state is in some doubt; see the notes after the results.", "values": {"log_moment_slope_with_log_volume": null, "hydrostatic_bulk_modulus_GPa": 224}, "structure": {"cell": {"a": 3.905, "c": 15.573}, "sites": [["Pd", "2a", 0, 0, 0], ["Pd", "4e", 0, 0, 0.2475], ["Pt", "8g", 0, 0.5, 0.1205], ["Al", "2b", 0, 0, 0.5]], "relaxed_in": "r²SCAN", "starting_structure": "a calculated one from the Alexandria database"}, "ground_state": {"method": "r²SCAN", "program": "dft", "energy_above_hull_meV_per_atom": 4, "magnetic_order": "ferromagnetic", "kind_of_order_is_decided_in_this_method": false}, "notes_on_the_results": {"notes": ["With 2% less and more volume (steps of 0.02 in ln V), and the shape and atoms relaxed, in the same magnetic order, the pressure changes by +4.72 and −4.24 GPa, which is a bulk modulus of 224 GPa. Each 1% of volume changes a by 0.30% and c by 0.40%.", "The moments are lost when squeezed, so no slope is given. From the squeezed cell to the stretched one, the integral of the spin density's size is 0.000, 0.078 and 0.111 μB per atom.", "The remaining notes are on the crystal's structure and ground state.", "The magnetic order is undecided, since the lowest states are too close to rank with confidence. DFT often gives a metal weak moments that the real one lacks, so this one's may not be real.", "The moments vanish in a run with spin–orbit coupling, so the magnetic order that is given may exist only without it."]}, "run_times": {"this_property": ["r²SCAN relaxation in a fixed cell, 9 runs (8 atoms, 800 k-points, spin-polarised): from 12 s (1 step) to 44 s (3 steps) on 16 vCPUs (AMD EPYC), summing to 3.5 min."]}}